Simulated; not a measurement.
{"material": "amorphous Al₅₀Si₃₉Mg₁₁ oxide", "nominal_atomic_percent": {"Al": 18.94, "Mg": 4.17, "O": 62.12, "Si": 14.77}, "how_its_cells_were_made": "The learned potential PET-MAD-S 1.6 cooled 6 melts of about 100 atoms (starting temperature 3500 to 4300 K) at 78 to 94 K/ps, with its pressure corrected to DFT's, to 45% of their starting temperature, and then to 300 K in a few ps. VASP, in r²SCAN+rVV10 without spin, then relaxed each glass's atoms and volume at 0 K. Springs kept the hot anions from pairing. So fast a quench leaves more disorder than a real glass has, and the composition may really crystallise or unmix.", "cell": "Number 6 of 6. One cell's values scatter about the glass's.", "atoms_in_the_cell": {"Al": 20, "Mg": 4, "O": 64, "Si": 15}, "structure": {"method": "A learned potential's quench, last relaxed in r²SCAN+rVV10 by our DFT code.", "cubic_cell_side_angstrom": 10.817, "positions_angstrom": {"Al": [[9.81, 3.68, 3.25], [7.39, 3.3, 5.1], [5.03, 1.2, 0.48], [2.39, 8.52, 2.02], [10.57, 7.07, 0.66], [2.51, 5.91, 1.89], [5.42, 7.66, 2.16], [3.43, 1.83, 8.66], [4.2, 3.74, 0.51], [1.43, 8.51, 6.2], [7.49, 8.12, 9.37], [8.68, 0.76, 3.79], [0.21, 1.19, 9.25], [4.54, 2.24, 3.64], [7.82, 2.19, 9.67], [1.23, 4.41, 10.3], [10.51, 10.43, 2.08], [1.09, 0.81, 6.86], [4.55, 2.85, 6.36], [7.45, 9.75, 5.42]], "Mg": [[10.73, 6.32, 8.55], [8.61, 6.23, 5.06], [5.92, 0.1, 8.33], [7.44, 10.63, 0.83]], "O": [[8.51, 2.56, 3.86], [4.44, 0.53, 3.94], [7.53, 3.85, 9.43], [2.47, 5.31, 3.49], [1.31, 7.16, 1.55], [5.79, 2.61, 4.91], [1.9, 1.38, 3.67], [10.73, 10.33, 9.42], [8.95, 5.23, 3.39], [1.39, 9.62, 3.02], [7.06, 5.07, 5.19], [4.6, 2.62, 1.88], [1.69, 10.36, 5.68], [0.46, 0.92, 1.23], [3.37, 3.04, 4.79], [5.73, 0.12, 1.75], [3.19, 3.33, 7.71], [8.27, 9.4, 10.38], [4.69, 1.42, 7.48], [3.93, 8.36, 7.18], [0.03, 5.54, 10.64], [8.83, 0.19, 2.11], [10.53, 9.11, 0.94], [5.23, 4.4, 6.82], [2.28, 5.22, 6.12], [3.53, 5.99, 8.35], [10.19, 7.74, 9.78], [6.05, 9.71, 6.41], [0.82, 2.68, 10.28], [10.27, 1.25, 7.56], [4.49, 6.13, 4.95], [2.16, 7.55, 4.95], [6.17, 6.97, 6.73], [7.32, 6.47, 9.81], [6.73, 6.61, 2.62], [9.12, 7.05, 1.6], [10.09, 3.35, 1.59], [8.54, 0.33, 5.76], [8.38, 2.88, 6.46], [5.58, 8.48, 0.57], [1.28, 2.27, 6.04], [8.36, 8.25, 5.31], [10.6, 9.0, 6.4], [8.41, 8.59, 7.91], [3.21, 9.66, 1.04], [1.87, 0.97, 8.43], [9.46, 1.75, 10.27], [2.64, 4.64, 0.62], [3.95, 2.32, 10.28], [1.59, 7.7, 7.8], [5.97, 8.79, 8.72], [7.06, 10.65, 3.95], [3.7, 7.2, 2.09], [6.68, 1.4, 10.66], [7.72, 1.09, 8.23], [0.53, 3.62, 4.02], [9.7, 6.53, 6.76], [5.31, 8.86, 3.42], [4.66, 10.67, 10.02], [3.4, 8.21, 9.77], [1.27, 4.81, 8.55], [5.4, 4.81, 10.78], [7.77, 4.81, 1.02], [10.45, 0.18, 3.92]], "Si": [[5.56, 8.39, 7.21], [5.54, 10.42, 3.27], [2.85, 6.09, 4.84], [5.69, 5.63, 5.93], [1.73, 2.74, 4.6], [6.98, 5.01, 10.4], [8.1, 5.95, 2.11], [9.31, 8.11, 6.7], [2.61, 4.83, 7.64], [10.54, 2.2, 0.65], [8.73, 1.41, 6.98], [3.1, 7.56, 8.35], [4.28, 9.23, 10.73], [1.26, 10.8, 4.12], [9.92, 9.26, 10.23]]}}, "density": {"method": "The volume that VASP's r²SCAN+rVV10 gave after the learned potential's quench.", "known_error": "It was 4% from the measured density (root mean square) in 45 oxide glasses and dense films.", "g_per_cm3": 2.73}, "thermal_conductivity": {"method": "Calculated by the harmonic theory of Allen and Feldman, in r²SCAN+rVV10 without spin, by our plane-wave PAW DFT code. That relaxed the cell's atoms again at its volume, to 0.003 eV/Å, and found its force constants by perturbation theory, at 500 eV and Γ. They were interpolated to 4×4×4 wavevectors, with the long-ranged forces of the Born charges. A mode's diffusivity sums its couplings to the others by the heat flux, and we gave that sum's delta function a Gaussian's standard deviation of 1.4 meV, which is four spacings of the lower half of the modes. The modes have Bose–Einstein statistics, and the structure is frozen at every temperature. Anharmonicity, the long free paths of sound waves, any electrons' heat and a film's interfaces are left out.", "known_error": "It usually reads low, and it failed its check on films. For about 55 bulk oxide glasses at room temperature, it gave a median 0.8 of the measured value, and 0.65 to 1.1 for eight in ten. About a quarter of those were measured as diffusivities, which we multiplied by our own heat capacities. For 19 oxide and nitride films the median was 0.8 too, but that range was 0.5 to 1.6, and it predicted the changes between one laboratory's films no better than assuming none. In–Zn and In–Ga–Zn oxides read 0.45 to 0.75, and no oxide of Hf or Zr could be checked. Other temperatures are nearly unchecked, and the cold values can be much lower still, as Si₃N₄'s was at 100 K.", "at_300_k_w_per_m_k": 1.11, "along_x_y_and_z_at_300_k_w_per_m_k": [1.05, 1.12, 1.15], "by_temperature_w_per_m_k": {"100 K": 0.481, "150 K": 0.718, "200 K": 0.891, "250 K": 1.02, "300 K": 1.11, "400 K": 1.23, "500 K": 1.31, "600 K": 1.35}}, "dielectric_response": {"method": "Perturbation theory in r²SCAN+rVV10 by our DFT code, on a shifted 2×2×2 mesh, with the ions' part from the harmonic modes at Γ. One soft mode can dominate that part in a cell.", "known_error": "These weren't themselves checked against measurements. In 356 oxide cells both constants were a median 2% above those of a method in VASP, whose static constant erred by about 25% against measured oxides. That one was 1.6 to 1.8 times too high for five of nine films with much La or Zr, and only 0.4 to 0.6 of the four highest measured constants, those of Nb₂O₅, SrTa₂O₆, LaLuO₃ and a bismuth borate.", "electronic_dielectric_constant": 2.52, "static_dielectric_constant": 6.23, "mean_born_charges_e": {"Al": 2.73, "Mg": 2.05, "O": -1.71, "Si": 3.11}}, "run_times": ["r²SCAN+rVV10 relaxation, perturbation theory with a field and Allen–Feldman sums in our DFT code (103 atoms): 425 s on 16 vCPUs (AMD EPYC)."]}